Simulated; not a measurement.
{"formula": "Ca3V2O8", "space_group": "R-3m", "property": "vacancy", "of": {"defect": "V vacancy", "charge": 0}, "method": {"name": "r²SCAN supercell, relaxed in a fixed cell", "program": "dft", "known_error": "In 25 pure metals the vacancy's energy was 0.3 eV from the measured one on average and up to 1.1 eV off, and five vacancies other than O's in compounds with a gap were 0.2 to 1.1 eV too low; no alloy or metallic compound was checked, and of magnetic compounds only two oxides, whose O vacancies were 0.3 and 0.9 eV too high."}, "notes": ["Only the neutral defect was calculated, though in a crystal with a gap a charged one may cost less.", "The remaining notes are on the crystal's structure and ground state.", "In our tests on thirteen oxides of pentavalent V, the gap in r²SCAN was from 13% narrower than the measured one to 30% wider, and more often wider."], "values": {"formation_energy_with_its_atom_put_in_its_element_eV": null, "element_as": null, "change_of_net_moment_muB": null}, "structure": {"cell": {"a": 5.523, "c": 18.821}, "sites": [["Ca", "3a", 0, 0, 0], ["Ca", "6c", 0, 0, 0.1962], ["V", "6c", 0, 0, 0.4038], ["O", "6c", 0, 0, 0.3145], ["O", "18h", 0.1642, 0.8358, 0.1005]], "relaxed_in": "r²SCAN", "starting_structure": "a calculated one from the Materials Project"}, "ground_state": {"method": "r²SCAN", "program": "dft", "energy_above_hull_meV_per_atom": 2, "magnetic_order": "none"}, "notes_on_the_results": {"notes": ["Its energy isn't settled. Of the 41 atoms over 5.2 Å away, it moves 4 by more than the 0.5 Å that is allowed. The largest such move is O's 0.82 Å, so the supercell may be too small for it, or the crystal unstable. The crystal itself has a lower form, into which the defect lets it relax. With the atom put back, the supercell of 78 atoms relaxes to 14 meV per atom under the crystal, or 1.05 eV in all. There O has moved furthest, by 0.47 Å, and to within 0.1 Å the space group is P-1. In a supercell of 78 atoms that repeats every 10.5 Å, the calculation gave 12.45 eV for the vacancy, against bcc V (space group Im-3m). The vacancy is set against the supercell relaxed without it, which lies 1.05 eV under the undistorted crystal. The cell's net moment changed by 1.00 μB. A lone vacancy's energy in this crystal may be very different, so nothing here counts as a value. A learned potential (PET-OMat) finds the crystal itself ready to distort, as DFT does, so DFT started from the undistorted crystal. There was no general search for other minima, and one may be lower. Five further starting structures for DFT had a new bond or two between the vacancy's anions, or one anion moved into the empty site. One of the second kind gave the lowest form. Its lead over the other forms may include the crystal's own gain."]}, "run_times": {"this_property": ["The learned potential PET-OMat, relaxations of a supercell with a vacancy (77 atoms, 1 defect position): 3.9 min on 16 vCPUs (AMD EPYC).", "r²SCAN relaxation in a fixed cell, 13 runs (8 k-points): from 37 s (78 atoms, 7 steps) to 2.5 min (77 atoms, spin-polarised, 12 steps) on 16 vCPUs (AMD EPYC), summing to 22 min.", "r²SCAN single point, 15 runs: from 31 s (77 atoms, 8 k-points, spin-polarised) to 78 s (77 atoms, 18 k-points, spin-polarised) on 16 vCPUs (AMD EPYC), summing to 11 min.", "r²SCAN single point, 2 runs (13 atoms): 6 s (48 k-points) and 9 s (108 k-points) on 4 vCPUs (AMD EPYC).", "Together these used 9.9 vCPU-hours.", "Its runs, timed or not, include those on the perfect crystal, but not any shared ones behind its element's energy."]}}